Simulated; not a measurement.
{"formula": "Ca3Al2Si3O12", "space_group": "Ia-3d", "property": "point defect", "of": {"defect": "interstitial H"}, "method": {"name": "HSE06 supercell at one k-point, with the atoms held where r²SCAN left them after a search in PBEsol, and corrected for its size", "program": "VASP 6.6.1, with our DFT code for the band gap and the permittivities, and pydefect 0.10.1 for the correction", "known_error": "Hydrogen's levels were 0.09 eV from measured ones on average in eight semiconductors, though in wide gaps it came out deep where a shallow state is also seen."}, "notes": ["Charges from +1 to −1 were calculated, in a supercell of 80 atoms whose images lie 10.3 Å apart. There, at one mean-value k-point, away from Γ, VASP relaxed nine defect structures with PBEsol, and then, with r²SCAN, the best at each charge that the defect held. A relaxation stops, often at its first step in the second functional, once it is predicted to gain under 4 meV more in the first or 8 meV in the second, and that gain is counted. One that runs out of steps may have up to 50 meV left. The size correction (after Kumagai and Oba) uses a static permittivity of 8.6.", "Only its likeliest places were calculated, so a lower one may have been missed. Only the nearest neighbours are listed, so longer bonds may be left out.", "The remaining notes are on the crystal's structure and ground state.", "The gap in r²SCAN is typically 20 to 30% too narrow, by our tests."], "caution": "Some of these results are doubtful; see the notes after them.", "structure": {"cell": {"a": 11.846}, "sites": [["Ca", "24c", 0.125, 0, 0.25], ["Al", "16a", 0, 0, 0], ["Si", "24d", 0.375, 0, 0.25], ["O", "96h", 0.0383, 0.0451, 0.6512]], "relaxed_in": "r²SCAN", "starting_structure": "a measured one from the Crystallography Open Database"}, "values": {"host_band_gap_eV": 7.07, "stable_charges": [1, -1], "transition_levels": [{"charges": "+1/-1", "above_valence_band_eV": 4.72, "below_conduction_band_eV": 2.35}]}, "ground_state": {"method": "r²SCAN", "program": "our DFT code", "energy_above_hull_meV_per_atom": 0, "magnetic_order": "none"}, "notes_on_the_results": {"notes": ["VASP then ran HSE06 on three of the defect's structures and on the perfect cell, with the atoms held. Those are the states that were stable in r²SCAN or might become so, and the hybrid hasn't tested any other charge. The valence-band top is the perfect cell's highest level, moved by r²SCAN's step from its k-point to the true top, and the gap of 7.1 eV is HSE06's by our DFT code.", "As the Fermi level rises through the gap, the defect's charge goes from +1 to −1. (+1/−1) lies 4.72 eV above the valence-band top and 2.35 eV below the conduction-band bottom. It takes more than one electron at once (negative U), and there the charge 0 lies 1.21 eV higher.", "Counting from the valence-band top, the study from r²SCAN's energies, in the same gap, has (+1/−1) at 4.66 eV.", "At a charge of +1, it has 1 O at 1.09 Å. At a charge of −1, it has 3 Ca at 1.98 Å and 6 O at 2.29 Å.", "HSE06 often makes so wide a gap too narrow, by a few tenths of an eV or, in the widest, by over 2 eV, so levels may lie further from one edge or both than is given, and one just inside the true gap may be missed."]}, "run_times": {"this_property": ["Our DFT code, r²SCAN single point (80 atoms, 3×3×3 k-mesh): 8 s on 16 vCPUs (AMD EPYC).", "Our DFT code, HSE06 single point (80 atoms, 2×2×2 k-mesh): 2.9 min on 16 vCPUs (AMD EPYC).", "Our DFT code, r²SCAN single point with band energies (80 atoms, 3×3×3 k-mesh, bands at 4 k-points): 12 s on 16 vCPUs (AMD EPYC).", "Our DFT code, r²SCAN DFPT Γ-point phonons, permittivity and Born charges with their ground state (80 atoms, 3×3×3 k-mesh, further k-points of its own for the field's response): 9.0 min on 16 vCPUs (Intel Xeon).", "pydefect, finite-size charge corrections, 11 runs: 2 s each on 4 vCPUs, summing to 22 s.", "Its runs, timed or not, include those on the perfect crystal, and the semilocal search for the defect's structures."]}}